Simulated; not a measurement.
{"formula": "CsYCdS3", "space_group": "Cmcm", "property": "Bader charges", "method": {"name": "r²SCAN+rVV10, with Bader's analysis of the density", "program": "our DFT code", "known_error": "In our tests on over 100 crystals, our DFT code's and VASP's mean charges of an element differed by 0.01 e in the median, and by about 0.3 e at most, in perchlorates, where our DFT code's match a calculation with all the electrons."}, "notes": ["A Bader charge is not an oxidation state: in a salt it's usually smaller, and in an alloy it also counts how the atoms share the space.", "Our own script averages the atoms' charges, and gives any maximum of the density on a bond between two like atoms of a non-metal or metalloid to those atoms.", "The remaining notes are on the crystal's structure and ground state.", "The gap in r²SCAN+rVV10 is typically 20 to 30% too narrow, by our tests."], "values": {"mean_charges_e": {"Cs": 0.83, "Y": 2.04, "Cd": 0.77, "S": -1.21}, "mean_basin_volumes_Å3": {"Cs": 37.2, "Y": 14.6, "Cd": 18.6, "S": 32.9}}, "structure": {"cell": {"a": 4.114, "b": 15.322, "c": 10.725}, "sites": [["Cs", "4c", 0, 0.2615, 0.25], ["Y", "4a", 0, 0, 0], ["Cd", "4c", 0, 0.5452, 0.25], ["S", "4c", 0, 0.9456, 0.25], ["S", "8f", 0, 0.3821, 0.544]], "relaxed_in": "r²SCAN+rVV10", "starting_structure": "a calculated one from the Alexandria database"}, "ground_state": {"method": "r²SCAN+rVV10", "program": "our DFT code", "energy_above_hull_meV_per_atom": 15, "magnetic_order": "none"}, "run_times": {"this_property": ["Our DFT code, r²SCAN+rVV10 single point with Bader charges (12 atoms, 120 k-points): 27 s on 4 vCPUs (Intel Xeon)."]}}